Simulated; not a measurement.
{"formula": "Pd4ZnAl", "space_group": "Pnma", "property": "plasma frequency and Fermi velocity", "method": {"name": "r²SCAN", "program": "The DFT code and BoltzTraP2 26.3.1", "known_error": "In our tests on 28 metals, its plasma frequencies missed the measured ones by 13% in the median and were mostly too high, most of all in the magnets Fe and FeSn, at 1.7 and 2.6 times the measured."}, "notes": ["BoltzTraP2 interpolated the bands from 1940 irreducible k-points. The sums over the Fermi surface are at 300 K, without spin–orbit coupling. The plasma frequency is Drude's, unscreened. All electrons are taken to have one mean free path λ, which isn't calculated. Correlations that make electrons heavier are left out."], "structure": {"cell": {"a": 7.084, "b": 2.884, "c": 16.937}, "sites": [["Pd", "4c", 0.0204, 0.25, 0.2116], ["Pd", "4c", 0.0352, 0.25, 0.9281], ["Pd", "4c", 0.1072, 0.25, 0.4376], ["Pd", "4c", 0.1561, 0.25, 0.6627], ["Zn", "4c", 0.2869, 0.25, 0.8121], ["Al", "4c", 0.2505, 0.25, 0.0483]], "relaxed_in": "r²SCAN", "starting_structure": "a calculated one from the Alexandria database"}, "values": {"plasma_frequency_eV": 5.62, "rms_fermi_velocity_1e5_m_per_s": 7.05, "resistivity_times_mean_free_path_1e-16_ohm_m2": 11.4, "lowest_plasma_frequency_eV": 5.06, "highest_plasma_frequency_eV": 6.55, "resistivity_times_mean_free_path_along_best_axis_1e-16_ohm_m2": 7.61, "resistivity_times_mean_free_path_along_worst_axis_1e-16_ohm_m2": 15.4}, "ground_state": {"method": "r²SCAN", "program": "dft", "energy_above_hull_meV_per_atom": 37, "magnetic_order": "none"}, "notes_on_the_results": {"notes": ["The plasma frequency is 6.55 eV along b, 5.12 along c and 5.06 along a, with a root mean square of 5.62. On their own k-mesh, these sums have 0.35 states per eV and atom at the Fermi level.", "The resistivity times λ is 7.61 × 10⁻¹⁶ Ω m² along b, 14.9 along a and 15.4 along c, with a harmonic mean of 11.4."]}, "run_times": {"this_property": ["r²SCAN single point with band energies, 14 runs (24 atoms, 132 k-points): from 30 s (bands at 54 k-points) to 4.8 min (bands at 388 k-points) on 16 vCPUs (Intel Xeon), summing to 24 min.", "BoltzTraP2, band interpolation and Boltzmann transport, 5 runs (24 atoms, 18 bands): from 5 s (54 irreducible k-points) to 37 s (1,940 irreducible k-points) on 4 vCPUs (AMD EPYC), summing to 68 s.", "Together these used 6.5 vCPU-hours."]}}